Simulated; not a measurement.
{"formula": "ZnCO3", "space_group": "R-3c", "property": "relaxed structure and ground state", "method": {"name": "vdW-DF3-opt2", "program": "VASP 6.6.1", "in_general": "The crystal is relaxed with density functional theory in VASP, a plane-wave PAW code, using vdW-DF3-opt2, a nonlocal van der Waals functional, with spin. DFT starts from a learned potential's guess (PET-MAD or PET-OMat) where that lies near the starting structure, and from the starting structure too where the guess goes far. A few collinear magnetic orders are tried wherever a moment survives, and the relaxation keeps the starting symmetry unless such an order lowers it. All this is at 0 K, for perfectly ordered crystals, without zero-point energy, spin–orbit coupling or a Hubbard U. VASP gives the energies, forces and stresses, and our own optimiser moves the atoms and the cell, with the stress corrected for the finite cutoff."}, "structure": {"cell": {"a": 4.679, "c": 14.913}, "sites": [["Zn", "6b", 0, 0, 0], ["C", "6a", 0, 0, 0.25], ["O", "18e", 0.2764, 0, 0.25]], "relaxed_in": "vdW-DF3-opt2", "starting_structure": "a measured one from the Crystallography Open Database", "before_relaxation": {"space_group": "R-3c", "cell": {"a": 4.653, "c": 15.025}, "sites": [["Zn", "6b", 0, 0, 0], ["C", "6a", 0, 0, 0.25], ["O", "18e", 0.2764, 0, 0.25]]}}, "values": {"volume_Å3_per_atom": 9.43, "density_g_per_cm3": 4.42, "formation_energy_eV_per_atom": -1.556, "band_gap_eV": 3.67, "least_direct_gap_eV": 4.61, "magnetic_order": "none"}, "measured": ["Measured at an unlisted temperature: a = 4.653 Å and c = 15.025 Å (American Mineralogist 46, 1283, 1961; COD 9000099). The relaxed volume is 0.4% larger. In the measured cell, the relaxed fractional coordinates put every atom within 0.01 Å of its measured place."], "notes_on_the_results": {"notes": ["Relaxed ZnCO₃: space group R-3c, 10 atoms in the primitive cell, 9.43 Å³ per atom, 4.42 g/cm³", "Neighbours: Zn has 6 O at 2.11 Å [ZnO₆ octahedron]. C has 3 O at 1.29 Å. O has 1 C at 1.29 Å and 2 Zn at 2.11 Å. The shortest Zn–Zn distance is 3.67 Å.", "Formation energy: −1.556 eV per atom, from hcp Zn (space group P6_3/mmc), graphite (space group P6_3/mmc) and O₂ molecules.", "Magnetism: no moments survive from a start with parallel spins.", "Band gap (vdW-DF3-opt2): 3.67 eV, indirect, from the zone-boundary point k = (0, 0.5, 1) to a point near k = (0, 0, 1). The least direct gap is 4.61 eV, at a point near k = (0, 0, 0.61). Here k is in the reciprocal axes of the conventional cell."]}, "run_times": {"this_calculation": ["VASP, vdW-DF3-opt2 single point, 2 runs (10 atoms): 18 s (4×4×4 k-mesh, spin-polarised, light settings) and 39 s (245 k-points) on 16 vCPUs.", "The learned potential PET-OMat, finite-difference Hessian to precondition DFT's relaxation (10 atoms): 16 s on 4 vCPUs (AMD EPYC).", "VASP, vdW-DF3-opt2 relaxation (10 atoms, 4×4×4 k-mesh, 5 steps): 76 s on 16 vCPUs (Intel Xeon).", "VASP, vdW-DF3-opt2 single point with band energies (10 atoms, 108 k-points, bands at 139 k-points): 66 s on 16 vCPUs (Intel Xeon).", "Together these used 54 vCPU-minutes."]}}